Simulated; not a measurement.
{"formula": "Ni3RuSi4", "space_group": "Pm", "property": "relaxed structure and formation energy", "method": {"name": "r²SCAN", "program": "dft", "known_error": "On alloys and other crystals with few anions or none in our tests, it missed measured formation enthalpies by 0.05 eV per atom and volumes by 1.5% on average. Its competing phases and elements may have used any of our builds. Put on one zero, their energies agreed within 0.13 meV per atom in nine of ten, but about one magnetic run in fifty ended in another state."}, "notes": ["A learned potential took the relaxation's first steps, and DFT finished it. No distortion of lower symmetry was looked for, except any that an order of spins or orbitals brings, so the crystal may be unstable against one.", "The hull is built from a list of measured and predicted phases of these elements, in the same method. Most of those were relaxed by a learned potential and then loosely by DFT, which in a few left the potential's cell as it was.", "In our tests the cohesive energies of 22 transition metals missed by 0.4 eV per atom on average, and a compound carries its elements' errors in proportion.", "The states at the Fermi level are averaged over about 0.1 eV.", "A label such as Ni1 counts that element's sites, in the structure's order.", "The formation energy is relative to ferromagnetic fcc Ni, hcp Ru and diamond Si.", "Our list of phases has no other structure of this formula, so none was compared."], "structure": {"cell": {"a": 5.389, "b": 3.056, "c": 5.982, "beta": 89.87}, "sites": [["Ni", "1a", 0, 0, 0], ["Ni", "1a", 0.4945, 0, 0.1054], ["Ni", "1b", 0.5053, 0.5, 0.4893], ["Ru", "1b", 0.0048, 0.5, 0.6107], ["Si", "1a", 0.3228, 0, 0.7377], ["Si", "1a", 0.814, 0, 0.3542], ["Si", "1b", 0.1833, 0.5, 0.2323], ["Si", "1b", 0.6838, 0.5, 0.8737]], "relaxed_in": "r²SCAN", "before_relaxation": {"source": "a calculated one, made by putting other elements into a structure from the Materials Project or the Crystallography Open Database and relaxing it with the learned potential PET-OMat", "space_group": "Pm", "cell": {"a": 5.426, "b": 3.063, "c": 6.038, "beta": 90.1}, "sites": [["Ni", "1a", 0, 0, 0], ["Ni", "1a", 0.4952, 0, 0.1072], ["Ni", "1b", 0.5066, 0.5, 0.4932], ["Ru", "1b", 0.0068, 0.5, 0.6101], ["Si", "1a", 0.3232, 0, 0.7421], ["Si", "1a", 0.8158, 0, 0.3539], ["Si", "1b", 0.1857, 0.5, 0.2347], ["Si", "1b", 0.6856, 0.5, 0.8727]]}}, "values": {"formation_energy_eV_per_atom": -0.527, "energy_above_hull_meV_per_atom": 7, "cohesive_energy_eV_per_atom": 5.39, "band_gap_eV": 0.0, "states_at_fermi_level_per_eV_per_atom": 0.2, "unenhanced_sommerfeld_coefficient_mJ_per_K2_per_mol_of_atoms": 0.47, "density_g_per_cm3": 6.56, "volume_Å3_per_atom": 12.32, "magnetic_order": "none", "dimensions_of_bonding": 3, "is_polar": true, "nearest_neighbours_Å": {"Ni–Si": 2.28, "Ru–Si": 2.34}, "neighbours": {"Ni1": "6 Si (2 at 2.29, 2 at 2.34 and 2 at 2.41 Å), 2 Ni at 2.74 and 2.79 Å and 2 Ru at 2.79 Å", "Ni2": "6 Si (1 at 2.28, 2 at 2.30 and 3 at 2.39 Å) and 4 Ni (1 at 2.74, 2 at 2.76 and 1 at 2.79 Å)", "Ni3": "6 Si at 2.32 to 2.49 Å, 2 Ni at 2.76 Å and 2 Ru at 2.79 Å", "Ru": "6 Si at 2.34 to 2.46 Å, 4 Ni at 2.79 Å and 2 Ru at 3.06 Å", "Si1 and Si2": "4 Ni at 2.28 to 2.40 Å, 2 Ru at 2.40 to 2.42 Å and 2 Si at 2.61 Å", "Si3": "5 Ni (2 at 2.29, 1 at 2.32 and 2 at 2.39 Å), 1 Ru at 2.46 Å and 2 Si at 2.61 Å", "Si4": "5 Ni (2 at 2.30, 2 at 2.41 and 1 at 2.49 Å), 1 Ru at 2.34 Å and 2 Si at 2.61 Å"}, "lowest_mixture_of_other_formulas": [{"formula": "NiSi", "space_group": "Pnma", "share_of_atoms": 0.5, "formation_energy_eV_per_atom": -0.475, "structure_is_from": "the Materials Project"}, {"formula": "NiRuSi2", "space_group": "P2_1", "share_of_atoms": 0.5, "formation_energy_eV_per_atom": -0.592, "structure_is_by_analogy": true}], "energy_above_that_mixture_meV_per_atom": 7}, "notes_on_the_results": {"notes": ["No lower state came from starting with parallel spins.", "Its electrons could fill whole bands, but these overlap the next by at least 1.65 eV."]}, "run_times": {"relaxation_and_ground_state": ["The learned potential PET-OMat, first guess at the structure, which DFT may not use (8 atoms): 10 s on 4 vCPUs (AMD EPYC).", "r²SCAN single point, 5 runs (8 atoms): from 12 s (90 k-points, spin-polarised) to 29 s (320 k-points, spin-polarised, light settings) on 4 vCPUs, summing to 93 s.", "r²SCAN relaxation (8 atoms, 360 k-points, 6 steps): 29 s on 4 vCPUs (Intel Xeon 6975P-C).", "r²SCAN single point with band energies (8 atoms, 450 k-points, bands at 580 k-points): 25 s on 4 vCPUs (AMD EPYC 9R45).", "Together these used 10 vCPU-minutes."]}}